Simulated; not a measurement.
{"series": "Al(N(CH3)2)2Br* → Al(N(CH3)2)Br* + N(CH3)2*, on the clean faces of conductors", "what_changes": "the face", "about": "These values are gathered from the members' own records, and the series may have further members that aren't given here. A pair of members is compared in the methods that have both. The methods disagree on it if two put it in opposite orders, each by more than any stated margin, and it's otherwise too close to tell if one is within that margin. Signs are counted likewise. A percentage is null where the mean size is within the margin. Agreement between methods doesn't show that they're right.", "quantities": [{"quantity": "the reaction's energy, in eV", "methods_and_checks": ["Plane-wave PAW DFT. rev-vdW-DF2 made the structures and vibrations, from starts that learned potentials proposed, and r²SCAN+rVV10, optB88-vdW and RPBE are single points on those structures. optB88-vdW is close kin to rev-vdW-DF2, so their agreement shows little, and RPBE has no dispersion, so it binds large fragments too weakly. A star marks what is adsorbed. Each fragment is alone in its cell on a clean face, where a film that grows is crowded and rough. Energies are electronic, with no zero-point energy unless they say so. Against 9 binding energies of H, O and small molecules on Ru, Rh and Ir, derived from measurements, the mean absolute error was 0.33 eV (29% of the mean size) in rev-vdW-DF2, 0.49 (43%) in r²SCAN+rVV10, 0.33 (29%) in optB88-vdW and 0.29 (25%) in RPBE. In rev-vdW-DF2, all of them were too strong. RPBE's error is mostly that of NH₃ and two alkanes, which it binds too weakly or not at all. In rev-vdW-DF2, 7 differences between them of over 0.2 eV (0.61 on average) were 25% off, and 100% had the right sign. So rev-vdW-DF2 missed our pass mark (0.2 eV and 25%, with differences under 50% off and 85% right in sign). Trends between faces are barely tested. No measured case had a halogen, a precursor or a large ligand, or was on Mo or a compound. In all 26 whole reactions that were checked against tabulated enthalpies (of metal halides, carbonyls and RuO₄), all four methods put the way from the gaseous precursor to the film too far uphill, by a mean 1.6 to 1.9 eV a molecule (47% to 57% of the mean size). Their spread doesn't show this error, and how it's shared among the steps is unknown."], "members": [{"member": "Al₃Sc(111)", "rev-vdW-DF2": 0.14, "r²SCAN+rVV10": 0.16, "optB88-vdW": 0.18, "RPBE": -0.04}, {"member": "Al₃Ta(110)", "rev-vdW-DF2": 0.36, "r²SCAN+rVV10": 0.43, "optB88-vdW": 0.39, "RPBE": 0.14}, {"member": "Al₃Ti(110)", "rev-vdW-DF2": 0.01, "r²SCAN+rVV10": 0.02, "optB88-vdW": 0.04, "RPBE": -0.16}, {"member": "D0₂₃-ZrAl₃(110)", "rev-vdW-DF2": -0.34, "r²SCAN+rVV10": -0.33, "optB88-vdW": -0.29, "RPBE": -0.51}, {"member": "γ-TiAl(110)", "rev-vdW-DF2": 0.09, "r²SCAN+rVV10": 0.15, "optB88-vdW": 0.13, "RPBE": -0.02}], "agreement": {"margin": 0.05, "all methods but RPBE": {"on_each_member's_sign": {"agree": 4, "disagree": 0, "too_close_to_tell": 1}, "on_each_pair's_order": {"agree": 9, "disagree": 0, "too_close_to_tell": 1}}, "all methods": {"on_each_member's_sign": {"agree": 2, "disagree": 0, "too_close_to_tell": 3}, "on_each_pair's_order": {"agree": 9, "disagree": 0, "too_close_to_tell": 1}}, "r²SCAN+rVV10 against rev-vdW-DF2": {"on_each_member's_sign": {"agree": 4, "disagree": 0, "too_close_to_tell": 1}, "on_each_pair's_order": {"agree": 9, "disagree": 0, "too_close_to_tell": 1}, "mean_difference": 0.034, "mean_absolute_difference_as_percent_of_the_mean_size": 18.1, "mean_absolute_difference_in_changes_between_members_as_percent_of_their_mean_size": 11.1}, "optB88-vdW against rev-vdW-DF2": {"on_each_member's_sign": {"agree": 4, "disagree": 0, "too_close_to_tell": 1}, "on_each_pair's_order": {"agree": 9, "disagree": 0, "too_close_to_tell": 1}, "mean_difference": 0.038, "mean_absolute_difference_as_percent_of_the_mean_size": 20.2, "mean_absolute_difference_in_changes_between_members_as_percent_of_their_mean_size": 3.3}, "RPBE against rev-vdW-DF2": {"on_each_member's_sign": {"agree": 2, "disagree": 0, "too_close_to_tell": 3}, "on_each_pair's_order": {"agree": 9, "disagree": 0, "too_close_to_tell": 1}, "mean_difference": -0.17, "mean_absolute_difference_as_percent_of_the_mean_size": 90.4, "mean_absolute_difference_in_changes_between_members_as_percent_of_their_mean_size": 15.0}}}, {"quantity": "the barrier, as the rise from the reactants to the highest of them, the top and the products, in eV", "methods_and_checks": ["Plane-wave PAW DFT. rev-vdW-DF2 made the structures and vibrations, from starts that learned potentials proposed, and r²SCAN+rVV10, optB88-vdW and RPBE are single points on those structures. optB88-vdW is close kin to rev-vdW-DF2, so their agreement shows little, and RPBE has no dispersion, so it binds large fragments too weakly. A star marks what is adsorbed. Each fragment is alone in its cell on a clean face, where a film that grows is crowded and rough. Energies are electronic, with no zero-point energy unless they say so. Against 15 barriers of small molecules on Ru, Rh, Ir and NiAl, derived from measurements (three are those of functionals that match molecular beams, one of them RPBE), the mean absolute error was 0.41 eV (46% of the mean size) in rev-vdW-DF2, 0.50 (55%) in r²SCAN+rVV10, 0.35 (39%) in optB88-vdW and 0.16 (18%) in RPBE. On average rev-vdW-DF2 put the 7 from the gas 0.56 eV (77%) too low, the 5 splittings on the surface 0.29 eV (31%) too low and the 3 recombinations 0.28 eV (22%) too high. In rev-vdW-DF2, 29 differences between them of over 0.2 eV (0.87 on average) were 58% off, and 86% had the right sign. So rev-vdW-DF2 missed our pass mark (0.2 eV and 25%, with differences under 50% off and 85% right in sign). RPBE met it. Trends between faces are barely tested. No measured case had a halogen, a precursor or a large ligand, or was on Mo or a silicide. In all 26 whole reactions that were checked against tabulated enthalpies (of metal halides, carbonyls and RuO₄), all four methods put the way from the gaseous precursor to the film too far uphill, by a mean 1.6 to 1.9 eV a molecule (47% to 57% of the mean size). Their spread doesn't show this error, and how it's shared among the steps is unknown."], "members": [{"member": "Al₃Sc(111)", "rev-vdW-DF2": 0.64, "r²SCAN+rVV10": 0.68, "optB88-vdW": 0.69, "RPBE": 0.71}, {"member": "Al₃Ta(110)", "rev-vdW-DF2": 0.96, "r²SCAN+rVV10": 1.04, "optB88-vdW": 0.98, "RPBE": 0.94}, {"member": "Al₃Ti(110)", "rev-vdW-DF2": 0.84, "r²SCAN+rVV10": 0.91, "optB88-vdW": 0.86, "RPBE": 0.83}, {"member": "D0₂₃-ZrAl₃(110)", "rev-vdW-DF2": 0.67, "r²SCAN+rVV10": 0.72, "optB88-vdW": 0.69, "RPBE": 0.6}, {"member": "γ-TiAl(110)", "rev-vdW-DF2": 0.8, "r²SCAN+rVV10": 0.88, "optB88-vdW": 0.81, "RPBE": 0.78}], "agreement": {"margin": 0.05, "all methods but RPBE": {"on_each_member's_sign": {"agree": 5, "disagree": 0}, "on_each_pair's_order": {"agree": 8, "disagree": 0, "too_close_to_tell": 2}}, "all methods": {"on_each_member's_sign": {"agree": 5, "disagree": 0}, "on_each_pair's_order": {"agree": 8, "disagree": 0, "too_close_to_tell": 2}}, "r²SCAN+rVV10 against rev-vdW-DF2": {"on_each_member's_sign": {"agree": 5, "disagree": 0}, "on_each_pair's_order": {"agree": 8, "disagree": 0, "too_close_to_tell": 2}, "mean_difference": 0.064, "mean_absolute_difference_as_percent_of_the_mean_size": 8.2, "mean_absolute_difference_in_changes_between_members_as_percent_of_their_mean_size": 13.6}, "optB88-vdW against rev-vdW-DF2": {"on_each_member's_sign": {"agree": 5, "disagree": 0}, "on_each_pair's_order": {"agree": 8, "disagree": 0, "too_close_to_tell": 2}, "mean_difference": 0.024, "mean_absolute_difference_as_percent_of_the_mean_size": 3.1, "mean_absolute_difference_in_changes_between_members_as_percent_of_their_mean_size": 9.9}, "RPBE against rev-vdW-DF2": {"on_each_member's_sign": {"agree": 5, "disagree": 0}, "on_each_pair's_order": {"agree": 8, "disagree": 0, "too_close_to_tell": 2}, "mean_difference": -0.01, "mean_absolute_difference_as_percent_of_the_mean_size": 4.9, "mean_absolute_difference_in_changes_between_members_as_percent_of_their_mean_size": 35.8}}}]}